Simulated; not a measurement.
{"formula": "Ti3Ta2Al2", "space_group": "R-3m", "property": "relaxed structure and formation energy", "method": {"name": "r²SCAN", "program": "dft", "known_error": "On alloys and other crystals with few anions or none in our tests, it missed measured formation enthalpies by 0.05 eV per atom and volumes by 1.5% on average. Its competing phases and elements may have used any of our builds. Put on one zero, their energies agreed within 0.13 meV per atom in nine of ten, but about one magnetic run in fifty ended in another state."}, "notes": ["A learned potential took the relaxation's first steps, and DFT finished it. No distortion of lower symmetry was looked for, except any that an order of spins or orbitals brings, so the crystal may be unstable against one.", "The values with spin–orbit coupling rest on a further run, with no atom moved and the spins started along c. All the others leave it out.", "The hull is built from a list of measured and predicted phases of these elements, in the same method. Most of those were relaxed by a learned potential and then loosely by DFT, which in a few left the potential's cell as it was.", "In our tests the cohesive energies of 22 transition metals missed by 0.4 eV per atom on average, and a compound carries its elements' errors in proportion.", "The states at the Fermi level are averaged over about 0.1 eV.", "A label such as Ti1 counts that element's sites, in the structure's order.", "The formation energy is relative to ω-Ti (lower in r²SCAN than its usual form), bcc Ta and fcc Al.", "Our list of phases has no other structure of this formula, so none was compared."], "caution": "Some of these results are doubtful; see the notes after them.", "structure": {"cell": {"a": 4.534, "c": 20.043}, "sites": [["Ti", "3a", 0, 0, 0], ["Ti", "6c", 0, 0, 0.4248], ["Ta", "6c", 0, 0, 0.1389], ["Al", "6c", 0, 0, 0.2778]], "relaxed_in": "r²SCAN", "before_relaxation": {"source": "a calculated one from the Alexandria database", "space_group": "R-3m", "cell": {"a": 4.537, "c": 20.093}, "sites": [["Ti", "3a", 0, 0, 0], ["Ti", "6c", 0, 0, 0.4241], ["Ta", "6c", 0, 0, 0.139], ["Al", "6c", 0, 0, 0.2785]]}}, "values": {"formation_energy_eV_per_atom": -0.232, "energy_above_hull_meV_per_atom": 78, "cohesive_energy_eV_per_atom": 5.54, "band_gap_eV": 0.0, "states_at_fermi_level_per_eV_per_atom": 0.85, "unenhanced_sommerfeld_coefficient_mJ_per_K2_per_mol_of_atoms": 2.01, "density_g_per_cm3": 7.81, "volume_Å3_per_atom": 16.99, "magnetic_order": "antiferromagnetic", "kind_of_order_is_decided_in_this_method": true, "net_moment_μB_per_formula_unit": 0.0, "formation_energy_with_spin_orbit_eV_per_atom": -0.233, "band_gap_with_spin_orbit_eV": 0.0, "states_at_fermi_level_with_spin_orbit_per_eV_per_atom": 0.86, "dimensions_of_bonding": 3, "is_polar": false, "nearest_neighbours_Å": {"Ti–Al": 2.72, "Ti–Ta": 2.78}, "neighbours": {"Ti1": "2 Ta at 2.78 Å, 6 Al at 2.84 Å and 6 Ti at 3.20 Å", "Ti2": "4 Al (3 at 2.72 and 1 at 2.95 Å), 6 Ta (3 at 2.78 and 3 at 3.33 Å) and 4 Ti (1 at 3.01 and 3 at 3.20 Å)", "Ta": "7 Ti (4 at 2.78 and 3 at 3.33 Å), 4 Al (1 at 2.79 and 3 at 3.11 Å) and 3 Ta at 2.85 Å", "Al": "7 Ti (3 at 2.72, 3 at 2.84 and 1 at 2.95 Å) and 4 Ta (1 at 2.79 and 3 at 3.11 Å)"}, "shortest_distances_of_other_pairs_Å": {"Al–Al": 3.44}, "lowest_mixture_of_other_formulas": [{"formula": "TiTaAl", "space_group": "P6_3/mmc", "share_of_atoms": 0.643, "formation_energy_eV_per_atom": -0.349, "structure_is_by_analogy": true}, {"formula": "Ti3Al", "space_group": "P6_3/mmc", "share_of_atoms": 0.286, "formation_energy_eV_per_atom": -0.296, "structure_is_from": "the Materials Project"}, {"formula": "Ta", "space_group": "P-42_1m", "share_of_atoms": 0.071, "formation_energy_eV_per_atom": -0.01, "lies_below_the_elements_reference": true, "structure_is_from": "the Materials Project"}], "energy_above_that_mixture_meV_per_atom": 78}, "notes_on_the_results": {"notes": ["DFT often gives a metal weak moments that the real one lacks, so this one's may not be real."]}, "run_times": {"relaxation_and_ground_state": ["The learned potential PET-MAD, first guess at the structure, which DFT may not use (7 atoms): 11 s on 4 vCPUs (AMD EPYC).", "r²SCAN single point, 12 runs: from 7 s (7 atoms, 320 k-points, light settings) to 56 s (7 atoms, 864 k-points, spin-polarised) on 4 vCPUs, summing to 4.8 min.", "r²SCAN single point, 5 runs (14 atoms, spin-polarised): from 10 s (432 k-points) to 21 s (196 k-points, light settings) on 16 vCPUs (AMD EPYC), summing to 74 s.", "r²SCAN relaxation, 2 runs (spin-polarised): 15 s (14 atoms, 169 k-points, 5 steps) and 17 s (7 atoms, 320 k-points, 6 steps) on 16 vCPUs (AMD EPYC).", "r²SCAN single point with band energies (14 atoms, 432 k-points, bands at 111 k-points, spin-polarised): 18 s on 16 vCPUs (AMD EPYC).", "r²SCAN single point with density of states (14 atoms, 100 k-points, 800-point k-mesh for the density of states, spin-polarised): 14 s on 16 vCPUs (AMD EPYC).", "r²SCAN+SOC single point with density of states (14 atoms, 100 k-points, 800-point k-mesh for the density of states): 39 s on 16 vCPUs (AMD EPYC).", "Together these used 67 vCPU-minutes."]}}